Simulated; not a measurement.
{"fragment": "SiH4", "formula": "SiH4", "covered_by": "Cl*, 6 in the cell, or 5.9 a nm²", "face": "Ru(0001)", "about": "Part of a network of reactions for the thermal atomic layer deposition of Ru on itself. The slab was cut from the crystal at rev-vdW-DF2's lattice (a = 2.711, c = 4.276 Å), and is 6.4 Å thick, with its lowest 50% of atoms held. In rev-vdW-DF2's tests of this slab with Cl, CO and an adatom, a finer k-mesh than the energies' moved an energy of adsorption by up to 0.01 eV (0.5%), a wider cell (where the site was the same) by 0.01 eV (0.6%), and more held layers by 0.07 eV (3.3%), where the percentages are of those energies' mean size.", "method": "Plane-wave PAW DFT in our DFT code. rev-vdW-DF2 made the structures and vibrations, from starts that learned potentials proposed, and r²SCAN+rVV10, optB88-vdW and RPBE are single points on those structures. optB88-vdW is close kin to rev-vdW-DF2, so their agreement shows little. RPBE has no dispersion, so it binds large fragments too weakly, to the slab and to each other. A star marks what is adsorbed. Energies are electronic, with no zero-point energy unless they say so. PET-MAD ran with D3 dispersion. The slab is Ru64, with its lowest 32 atoms held, in a cell of 1.02 nm² by 25 Å, with a dipole correction. Its k-mesh is 2×2 shifted for structures and 3×3 shifted for energies, which are extrapolated from a Gaussian smearing of 0.2 eV. Each energy had a search for lower electronic states. rev-vdW-DF2's also tested for a magnet, and the other methods have spin only where it found one. In a bond or a structure the slab's atoms are marked (s) and the layer's (l), and z is from the slab's highest atom under the layer alone. Atoms count as bonded within 1.22 times the sum of their covalent radii plus 0.1 Å, and hollows of different stacking aren't told apart. Wavenumbers are with the slab held still, so by the reduced mass the stretch of a bond to one of its atoms is too low, by up to about half where that atom is much the lighter. The layer is held still too, so the stretch of a heavy atom's bond to one of its light atoms can be several times too low. The layer's copies are spectators, and whatever the equation names is added to them. Every structure has that same count, which stay whole on the slab but are arranged anew, and its energy is taken against the layer alone, as its own search arranged it, which needn't be the lowest way. What is added can squeeze the spectators into the rest of a small cell, which can cost more than on a wide face at this coverage. Only a metal atom that is added, bare or in a complex, may bond to spectators, and not if one of its ligands is their like. Any other bond to one counts as another species, and so as another step. Whether such a layer would form, or last at a process's temperature, isn't tested here.", "the_layer_alone_in_rev-vdW-DF2": {"copies_by_their_bonds": {"Cl to 3 Ru": 4, "Cl to 2 Ru": 2}}, "known_errors": ["Against 9 binding energies of H, O and small molecules on Ru, Rh and Ir, derived from measurements, the mean absolute error was 0.33 eV (29% of the mean size) in rev-vdW-DF2, 0.49 (43%) in r²SCAN+rVV10, 0.33 (29%) in optB88-vdW and 0.29 (25%) in RPBE. In rev-vdW-DF2, all of them were too strong. RPBE's error is mostly that of NH₃ and two alkanes, which it binds too weakly or not at all. In rev-vdW-DF2, 7 differences between them of over 0.2 eV (0.61 on average) were 25% off, and 100% had the right sign. So rev-vdW-DF2 missed our pass mark (0.2 eV and 25%, with differences under 50% off and 85% right in sign). Trends between faces are barely tested. No measured case had a halogen, a precursor or a large ligand, or was on Mo or a compound.", "That check is of clean faces. Among spectators only two values were checked, water's binding among O on Ru and CO's barrier to burning among O on Rh (with 0.44 of a layer, against the measured 0.5), and the mean absolute error was 0.18 eV (20% of the mean size) in rev-vdW-DF2, 0.33 (37%) in r²SCAN+rVV10, 0.18 (21%) in optB88-vdW and 0.27 (30%) in RPBE. These are too few for a pass.", "A lower arrangement may exist. A fragment that is no step's reactant has seldom had such a start.", "Of 161 random states and tops on covered faces, a search twice as long from another seed found one lower by over 0.1 eV for 29 (18%), by 1.12 eV at most, and only a higher one for 25. It found one for 1 of the 2 that had none.", "In 14 random cases with no spin in the narrower cells, VASP's r²SCAN+rVV10 gave the saddles' heights over their two ends within 0.008 eV of this program's on average (1.0% of their mean size), and 0.04 eV at worst."], "search": "The learned potential PET-MAD relaxed 56 starts, and then 32 changes to the lowest. The starts brought the free molecule down onto the layer or into a hole in it, so a lower form may lie behind a barrier. Some were set aside, as it broke up (19 starts). Another learned potential relaxed the lowest again. DFT relaxed 7 of the proposed structures.", "reaction": "SiH4(g) → SiH4*", "its_energy_eV": {"covered": {"rev-vdW-DF2": -0.21, "r²SCAN+rVV10": -0.24, "optB88-vdW": -0.29, "RPBE": 0.14, "range": "0.43 eV, 195% of their mean size (0.08 eV without RPBE)", "signs": "differ, but only by RPBE's"}}, "entrance": "PET-MAD pressed the molecule through the layer onto the slab and lifted it off in several ways, and DFT relaxed only the highest point of the lowest one or two, with the height of its centre held and springs that keep its bonds from stretching far, which can raise it. A point whose layer then moved by over 0.8 Å is passed over, so the easiest way in may be lower. It lay 2.6 Å from the slab, and at -0.13 eV against the free molecule in rev-vdW-DF2. So no clear barrier over the gas was seen, but the potential may hide one further in.", "in_rev-vdW-DF2": {"bonded": "it lies clear of the slab", "bonds_to_the_slab_Å": "none, and the nearest contact is 3.63 Å", "own_bonds_Å": {"Si1–H2": 1.49, "Si1–H3": 1.49, "Si1–H4": 1.49, "Si1–H5": 1.49}, "bader_charge_e": 0.0, "bader_charges_e": {"Si1": 2.62, "H2": -0.65, "H3": -0.66, "H4": -0.65, "H5": -0.66}, "work_function_eV": {"the_layer_alone": 5.26, "with_it": 5.26}, "wavenumbers_cm-1": "31 50 58 92 121 152 879 881 885 942 949 2164 2173 2177 2178", "to_the_nearest_spectators_Å": ["H5–Cl(l) 3.13", "H4–Cl(l) 3.24", "Si1–Cl(l) 3.68"], "structure_Å": "Si1 0.00 0.00 4.41; H2 -1.17 -0.50 5.19; H3 1.16 0.20 5.32; H4 -0.35 1.29 3.76; H5 0.37 -1.00 3.36; Cl(l) -1.49 -3.08 1.94; Cl(l) -0.11 3.97 1.94; Cl(l) 2.52 1.03 1.93"}, "notes": ["On the clean face it relaxed to SiH2* + 2 H*."], "doubts": ["Some of these results are doubtful; see the notes after them."], "notes_on_the_results": {"doubts": ["SiH4* has a pose 1.67 eV lower in rev-vdW-DF2 that counts as broken, though its Si–H distance is only 1.94 Å, so its energy depends on where a bond is taken to end.", "In rev-vdW-DF2 6 of 7 starts of SiH4* didn't stay as they were. The lowest of those became SiH3* + H*, 1.73 eV below the given state, which may be short-lived.", "On PET-MAD 19 of 56 starts of SiH4* broke up, so it may split where it reaches the slab, as most of those starts put it in a ready hole in the layer. Its state is only the lowest that stayed whole."]}, "run_times": ["a search for a fragment's layers with the learned potential PET-MAD (77 atoms): 969 s on 16 vCPUs (AMD EPYC).", "anneals by molecular dynamics, and relaxations with a learned potential, and not DFT (70 atoms): 92 s on one shared H100.", "relaxations with a learned potential, and not DFT, 2 runs (70 to 75 atoms): 1 to 2 s each on one shared H100.", "rev-vdW-DF2 relaxation of a slab in our DFT code, 11 runs (70 to 75 atoms): 33 to 162 s each on 16 vCPUs (AMD EPYC, Intel Xeon).", "rev-vdW-DF2 single point on a slab in our DFT code, with a search for lower electronic states, 7 runs (70 to 75 atoms): 26 to 353 s each on 16 vCPUs (AMD EPYC, Intel Xeon).", "a search for a fragment's poses with the learned potential PET-MAD (69 atoms): 114 s on 16 vCPUs (AMD EPYC).", "a search for a fragment's poses among spectators with the learned potential PET-MAD (75 atoms): 630 s on 16 vCPUs (Intel Xeon).", "r²SCAN+rVV10 single point on a slab in our DFT code, with a search for lower electronic states, 4 runs (70 to 75 atoms): 141 to 227 s each on 16 vCPUs (AMD EPYC, Intel Xeon).", "optB88-vdW single point on a slab in our DFT code, with a search for lower electronic states, 4 runs (70 to 75 atoms): 41 to 70 s each on 16 vCPUs (AMD EPYC).", "RPBE single point on a slab in our DFT code, with a search for lower electronic states, 4 runs (70 to 75 atoms): 38 to 111 s each on 16 vCPUs (AMD EPYC, Intel Xeon).", "rev-vdW-DF2 force constants of an adsorbate by finite differences in our DFT code (75 atoms): 465 s on 16 vCPUs (AMD EPYC).", "rev-vdW-DF2 relaxation with a molecule's height held in our DFT code, with the learned potential PET-MAD choosing the steps, 2 runs (75 atoms): 72 to 79 s each on 16 vCPUs (AMD EPYC)."]}